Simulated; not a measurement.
{"formula": "BiAs3", "space_group": "Pmm2", "property": "relaxed structure and formation energy", "method": {"name": "r²SCAN+rVV10", "program": "dft"}, "notes": ["A learned potential took the relaxation's first steps, and DFT finished it. No distortion of lower symmetry was looked for, except any that an order of spins or orbitals brings, so the crystal may be unstable against one.", "The values with spin–orbit coupling rest on a further run, with no atom moved. All the others leave it out. In our tests on four compounds of Pb, formation energies lay 0.12 eV per atom below measured enthalpies on average without the coupling, and 0.03 below with it.", "The hull is built from a list of measured and predicted phases of these elements, in the same method. Most of those were relaxed by a learned potential and then loosely by DFT, which in a few left the potential's cell as it was.", "Without spin–orbit coupling, which lowers free atoms of Tl, Pb, Bi and Po, the cohesive energy is too high.", "The states at the Fermi level are averaged over about 0.1 eV.", "A label such as As1 counts that element's sites, in the structure's order.", "The formation energy is relative to rhombohedral Bi and grey As."], "caution": "Some of these results are doubtful; see the notes after them.", "structure": {"cell": {"a": 3.883, "b": 5.741, "c": 4.525}, "sites": [["Bi", "1a", 0, 0, 0], ["As", "1b", 0, 0.5, 0.1395], ["As", "1c", 0.5, 0, 0.5769], ["As", "1d", 0.5, 0.5, 0.4944]], "relaxed_in": "r²SCAN+rVV10", "before_relaxation": {"source": "a calculated one from the Alexandria database", "space_group": "Pmm2", "cell": {"a": 3.953, "b": 5.793, "c": 4.579}, "sites": [["Bi", "1a", 0, 0, 0], ["As", "1b", 0, 0.5, 0.1383], ["As", "1c", 0.5, 0, 0.5756], ["As", "1d", 0.5, 0.5, 0.4926]]}}, "values": {"formation_energy_eV_per_atom": 0.055, "energy_above_hull_meV_per_atom": 78, "cohesive_energy_eV_per_atom": 2.88, "band_gap_eV": 0.0, "states_at_fermi_level_per_eV_per_atom": 0.09, "unenhanced_sommerfeld_coefficient_mJ_per_K2_per_mol_of_atoms": 0.2, "density_g_per_cm3": 7.14, "volume_Å3_per_atom": 25.21, "magnetic_order": "none", "formation_energy_with_spin_orbit_eV_per_atom": 0.087, "band_gap_with_spin_orbit_eV": 0.0, "states_at_fermi_level_with_spin_orbit_per_eV_per_atom": 0.1, "dimensions_of_bonding": 3, "is_polar": true, "nearest_neighbours_Å": {"As–As": 2.52, "Bi–As": 2.73}, "neighbours": {"Bi": "6 As (2 at 2.73, 2 at 2.94 and 2 at 3.25 Å)", "As1": "2 As at 2.52 Å (101° apart) and 2 Bi at 2.94 Å", "As2": "4 Bi (2 at 2.73 and 2 at 3.25 Å) and 2 As at 2.89 Å", "As3": "4 As (2 at 2.52 and 2 at 2.89 Å, the nearest two 101° apart)"}, "shortest_distances_of_other_pairs_Å": {"Bi–Bi": 3.88}, "lowest_mixture_of_other_formulas": [{"formula": "BiAs", "space_group": "R3m", "share_of_atoms": 0.5, "formation_energy_eV_per_atom": -0.046, "structure_is_by_analogy": true}, {"formula": "As", "share_of_atoms": 0.5}], "energy_above_that_mixture_meV_per_atom": 78}, "notes_on_the_results": {"notes": ["Through its 6 As, Bi shares edges with 4 Bi, and corners with 6 Bi (Bi–As–Bi 155 to 171°).", "Another structure of this formula, one from Alexandria in space group R-3m, lies 50 meV per atom below the crystal. That structure has a formation energy of 0.005 eV per atom and 26.1 Å³ per atom, and is listed with 8 atoms in its primitive cell. On its own mesh of k-points, that structure's gap is zero in r²SCAN+rVV10.", "No moments survive from a start with parallel spins.", "It has no gap, as the valence and conduction bands overlap, by at least 0.49 eV.", "With spin–orbit coupling it has no gap, as the valence and conduction bands overlap by at least 0.47 eV. Without it there is none, as they overlap by at least 0.49 eV. The two overlaps come from different k-points, so a change in them needn't all be the coupling's."], "on_the_method": {"known_error": "On compounds with a large volume per atom in our tests, it missed measured formation enthalpies by 0.06 eV per atom and volumes by 1.7% on average. Its competing phases and elements may have used any of our builds. Put on one zero, their energies agreed within 0.13 meV per atom in nine of ten, but about one magnetic run in fifty ended in another state."}}, "run_times": {"relaxation_and_ground_state": ["The learned potential PET-MAD, first guess at the structure, which DFT may not use (4 atoms): 10 s on 4 vCPUs (AMD EPYC).", "r²SCAN+rVV10 single point, 3 runs (4 atoms): from 5 s (90 k-points, spin-polarised) to 12 s (288 k-points, spin-polarised, light settings) on 4 vCPUs, summing to 22 s.", "r²SCAN+rVV10 relaxation (4 atoms, 400 k-points, 10 steps): 21 s on 4 vCPUs (AMD EPYC).", "r²SCAN+rVV10 relaxation (4 atoms, 2,106 k-points, 8 steps): 44 s on 16 vCPUs (Intel Xeon).", "r²SCAN+rVV10 single point with band energies, 2 runs (4 atoms, 420 k-points): 4 s (bands at 330 k-points) and 9 s (bands at 1,151 k-points) on 16 vCPUs (AMD EPYC).", "r²SCAN+rVV10 single point with band energies, 2 runs (4 atoms, 420 k-points): 9 s (bands at 28 k-points) and 10 s (bands at 22 k-points) on 4 vCPUs (AMD EPYC).", "r²SCAN+rVV10 single point with density of states (4 atoms, 1,872 k-points): 8 s on 16 vCPUs (AMD EPYC).", "r²SCAN+rVV10+SOC single point with density of states (4 atoms, 1,872 k-points): 52 s on 16 vCPUs (Intel Xeon).", "r²SCAN+rVV10+SOC single point with band energies (4 atoms, 1,872 k-points, bands at 15 k-points): 19 s on 16 vCPUs (AMD EPYC).", "Together these used 41 vCPU-minutes."]}}